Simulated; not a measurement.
{"formula": "Mg6AuIn", "space_group": "P4/mmm", "property": "electric field gradients and quadrupole couplings", "method": {"name": "r²SCAN", "program": "dft", "known_error": "These runs use's own PAW data, which differ from the ground state's."}, "notes": ["The gradients are for atoms at rest. Vzz is the tensor's principal value of largest size. A coupling is the size of eQVzz/h, for the isotope's tabulated quadrupole moment Q (Stone, IAEA, INDC(NDS)-0833, 2021). A site's number counts its element's sites in the structure's order.", "Spin–orbit coupling is left out, which can move the gradients at and beside Au and In. In our tests it moved some heavy elements' by next to nothing, and Bi's in Bi₂Se₃ by over half."], "caution": "Some of these results are doubtful; see the notes after them.", "structure": {"cell": {"a": 4.396, "c": 8.477}, "sites": [["Mg", "1a", 0, 0, 0], ["Mg", "1b", 0, 0, 0.5], ["Mg", "4i", 0, 0.5, 0.2344], ["Au", "1c", 0.5, 0.5, 0], ["In", "1d", 0.5, 0.5, 0.5]], "relaxed_in": "r²SCAN", "starting_structure": "a calculated one from the Alexandria database"}, "values": {"sites": {"Mg1": {"Vzz_1e21_V_per_m2": -0.14, "asymmetry": 0.0, "isotope": "25Mg", "quadrupole_coupling_size_MHz": 0.687, "highest_NQR_line_MHz": 0.206}, "Mg2": {"Vzz_1e21_V_per_m2": -0.17, "asymmetry": 0.0, "isotope": "25Mg", "quadrupole_coupling_size_MHz": 0.795, "highest_NQR_line_MHz": 0.239}, "Mg3": {"Vzz_1e21_V_per_m2": 0.21, "asymmetry": 0.09, "isotope": "25Mg", "quadrupole_coupling_size_MHz": 0.989, "highest_NQR_line_MHz": 0.296}, "Au": {"Vzz_1e21_V_per_m2": 2.32, "asymmetry": 0.0, "Vzz_axis": "along c", "isotope": "197Au", "quadrupole_coupling_size_MHz": 30.6, "highest_NQR_line_MHz": 15.3}, "In": {"Vzz_1e21_V_per_m2": 3.01, "asymmetry": 0.0, "isotope": "115In", "quadrupole_coupling_size_MHz": 56.3, "highest_NQR_line_MHz": 9.38}}}, "ground_state": {"method": "r²SCAN", "program": "dft", "energy_above_hull_meV_per_atom": 56, "magnetic_order": "none"}, "notes_on_the_results": {"notes": ["At Au, a coarser mesh of k-points changes the gradient by 23%.", "By Löwdin's projections in the DFT code, Au's d orbitals hold 9.80 electrons, and dxy + dx²−y² − (dxz + dyz)/2 − dz² is 0.00, with z along the axis of Vzz. These counts move charge from anions to cations, so they compare only between sites with like neighbours, and to about 0.03 electron. A positive imbalance makes Vzz more positive, but uneven p orbitals, which aren't counted, often outweigh it.", "The gradient at Au is less sure than the known error says. Those of linear gold(I) were 11 to 38% too small, and those of square-planar gold(III) up to 1.9 mm/s off, most of all where the measured one is near zero.", "At Mg1, Mg2, Mg3 and In, a coarser mesh of k-points may change the gradient by up to a quarter, or by 0.04 × 10²¹ V/m² where it is small."]}, "run_times": {"this_property": ["r²SCAN single point with electric field gradients (8 atoms, 2,366 k-points): 43 s on 4 vCPUs (Intel Xeon).", "r²SCAN single point with electric field gradients on a coarser k-mesh as a check (8 atoms, 1,152 k-points): 40 s on 4 vCPUs (Intel Xeon).", "r²SCAN single point (8 atoms, 512 k-points): 19 s on 4 vCPUs (Intel Xeon).", "Together these used 6.8 vCPU-minutes."]}}